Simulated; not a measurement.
{"formula": "Ba2Pt5Au12", "space_group": "R-3m", "property": "orbital make-up of the electronic states", "method": {"name": "r²SCAN, with Löwdin's projections of the states", "program": "our DFT code", "known_error": "In our tests on 61 crystals, our DFT code and VASP agreed within 0.05 eV on a centre and 1 point on a share nine times in ten, but another choice of orbitals often changes a share by 10 to 60% of itself, and typically moves a centre by 0.1 eV, or by 0.3 for an early metal's d and 0.7 for a metal's p."}, "notes": ["Our DFT code projects the states on free atoms' orbitals, made orthogonal by Löwdin's method, and our own script averages over energy, so counts and shares are approximate.", "A shell's centre is the mean energy of the middle 80% of its filled states, over all its element's atoms, and its marks are the means around their 10% and 90% points. Its count includes its share of the bonds, so a formally empty shell has one too.", "Energies are from the Fermi level, and states are counted down to −12 eV, or −17 for Ba 5p. A shell may have gaps between its marks, so its centre is a mean and needn't be a level. Weight in a distant band can pull a mark far out, and the centre too.", "Densities of states are of both spins, and are converged to about 5%, except beside narrow peaks and in dips. Those at the Fermi level are averaged over about 0.1 eV, so beside a steep edge they take in its tail.", "The rest of the states lies in shells that aren't named, such as most elements' outer s, or in no orbital, as between the atoms. Most metals' empty p shells aren't projected on, so their neighbours' counts and shares take in part of that weight.", "The empty d shell of Ba is projected on for the shares, and not for the counts.", "The d shell of Ba is wide enough to take in part of the neighbours' states, so its weight at the Fermi level can be too high.", "These states are calculated without spin–orbit coupling, which would split Au 5d, Ba 5p and Pt 5d."], "structure": {"cell": {"a": 9.594, "c": 13.992}, "sites": [["Ba", "6c", 0, 0, 0.3353], ["Pt", "6c", 0, 0, 0.1005], ["Pt", "9d", 0.5, 0, 0.5], ["Au", "18f", 0.2964, 0, 0], ["Au", "18h", 0.1652, 0.8348, 0.1806]], "relaxed_in": "r²SCAN", "starting_structure": "a calculated one from the Alexandria database"}, "values": {"filled_shells": {"Ba 5p": {"electrons_per_atom": 6.0, "centre_eV": -13.24, "lower_mark_eV": -13.3, "upper_mark_eV": -12.3}, "Pt 5d": {"electrons_per_atom": 9.2, "centre_eV": -2.56, "lower_mark_eV": -5.5, "upper_mark_eV": -0.8}, "Au 5d": {"electrons_per_atom": 9.7, "centre_eV": -4.27, "lower_mark_eV": -6.0, "upper_mark_eV": -2.1}}, "states_at_the_fermi_level_per_eV_per_atom": 0.42, "mean_states_per_eV_per_atom_in_ranges_from_the_fermi_level": {"−1.5 to 0 eV": 0.76, "−0.3 to 0 eV": 0.42, "0 to 0.3 eV": 0.38, "0 to 1.5 eV": 0.31}, "shares_at_the_fermi_level_percent": {"Pt 5d": 42, "Au 5d": 15, "Ba 5d": 7, "the rest": 36}, "states_at_the_fermi_level_per_eV_per_atom_of_its_element": {"Ba 5d": 0.29, "Pt 5d": 0.66, "Au 5d": 0.097}}, "ground_state": {"method": "r²SCAN", "program": "our DFT code", "energy_above_hull_meV_per_atom": 59, "magnetic_order": "none"}, "notes_on_the_results": {"notes": ["Within 1.5 eV of the Fermi level the density of states, per eV and atom and averaged over about 0.1 eV, is highest (1.19) at the lower end of that range. Within 1.5 eV of the Fermi level it is lowest (0.17) at +0.80 eV."]}, "run_times": {"this_property": ["Our DFT code, r²SCAN single point with density of states, 2 runs (19 atoms, 5×5×5 k-mesh, 9×9×9 k-mesh for the density of states): 42 to 50 s each on 16 vCPUs (Intel Xeon).", "Of these, the runs added for the analysis of the shells (methods run: r²SCAN) used 13 vCPU-minutes.", "Of these, the runs added for the analysis of the Fermi level (methods run: r²SCAN) used 11 vCPU-minutes.", "A calculation may also rest on runs that weren't added for it."]}}